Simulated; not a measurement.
{"property": "adsorption energy", "adsorbate": "CCTBA", "adsorbate_name": "dicobalt hexacarbonyl tert-butylacetylene", "adsorbate_formula": "C12H10Co2O6", "surface": "Ru(0001), with a full layer of H in fcc hollows", "series": ["Adsorption of CCTBA on Ru(0001), changing how the surface is ended"], "definition": "The energy of the slab with one adsorbate, less those of the relaxed clean slab and the free adsorbate, so that a negative one means binding. It has no zero-point, thermal or spin–orbit term.", "method": "Plane-wave PAW DFT, with a dipole correction and Gaussian smearing of 0.2 eV, extrapolated to none. r²SCAN+rVV10 relaxed the slabs at a cutoff of 570 eV with a shifted 2×2 mesh, and their energies are single points with a shifted 3×3 mesh. rev-vdW-DF2 and vdW-DF2 each relaxed the lowest structure and its references again, with no search of its own (so a looser form may be lower in it) and with the slab scaled to its own lattice, at 510 eV (570 for vdW-DF2). The free adsorbate is in a box, at Γ with 0.01 eV of smearing, relaxed from a conformer that the learned potential OrbMol chose. The DFT code's cutoffs are the middle of a smooth edge, and its single points have its search for lower electronic states. The slab's runs have no spin, and that with the adsorbate was tested for a magnetic state.", "slab": "The slab was cut from the bulk crystal, with 4 atomic layers. The lowest 2 are held at the bulk's places. Its pattern was then repeated in a wider cell. Its cell has 100 Ru and 25 H, and one adsorbate on one side, which is 0.63 per nm².", "search": "The learned potential PET-MAD with D3 and another learned potential proposed poses from 240 starts and 64 further moves. DFT took a few steps in 14 trials, and went on to relax 4. The search was for the whole molecule, and didn't look for its reactions, whose products may lie much lower. A further search with PET-MAD, from 80 more starts, let the molecule's ligands slip on its metal, and DFT's trials include its best whole poses. Starts were put in contact, so a barrier may lie between the gas and a structure here.", "known_errors": "This sort of face wasn't checked against measurements. On others r²SCAN+rVV10 mostly bound small adsorbates too strongly, with mean errors of 23% for atoms, radicals and CO on bare metals, 31% for other molecules there and 41% on bare conducting compounds. Against the RPA on its own structures, on Cu, Ru, Mo and TiN, r²SCAN+rVV10 bound molecules more strongly by 0.42 eV on average (44%, in 38 cases), and atoms and radicals by 0.45 eV (12%, in 17). rev-vdW-DF2 did so by 21% and 13%. In 70 random cases, two searches that were at least as thorough as this one differed by over 0.05 eV in five (by up to 1.2 eV, or about 50%), and in a sixth only one of them found a minimum with the molecule whole. So a lower structure is missed in a few per cent or more. In 25 cases, 1.3 to 2 times the area moved the energy by 0.02 eV on average (1%), and 0.19 at most. On ten metallic faces two more held layers moved CO's and O's energies by 0.06 eV on average (2%), and by 0.13 at most.", "adsorption_energy_eV": {"r²SCAN+rVV10": -0.9, "rev-vdW-DF2": -0.73, "vdW-DF2": -0.75}, "agreement": "The 3 functionals agree on the sign. They span 0.17 eV, or 19% of r²SCAN+rVV10's value.", "log10_of_the_desorption_rate_per_s": {"about": "Only an estimate, which takes the binding energy for the barrier. Its prefactor of 1e16 per second is assumed, and could be off by two or three powers of ten. Each 0.1 eV of error in the energy is about another, and r²SCAN+rVV10 mostly binds too strongly, so the true rate is probably higher, and may lie outside the range. A reaction may come first.", "150 °C": {"r²SCAN+rVV10": 5, "range_over_the_functionals": [5, 7]}, "300 °C": {"r²SCAN+rVV10": 8, "range_over_the_functionals": [8, 10]}}, "in_r²SCAN+rVV10": {"geometry": {"about": "A bond here is a distance within 0.4 Å of the sum of two covalent radii, or 0.3 Å with H.", "binding": "No atom of it is within bonding distance of the surface, and it has no ordinary hydrogen bond.", "pair_that_comes_nearest_to_a_bond_ang": {"adsorbate H to surface Ru": 2.92}, "height_of_its_lowest_C_over_the_outermost_Ru_ang": 3.56, "its_most_changed_bonds_free_and_adsorbed_ang": {"Co–Co": [[2.445, 2.461]], "Co–C": [[1.944, 1.932], [1.965, 1.974], [1.966, 1.973], [1.94, 1.933]]}, "largest_move_in_the_slab_but_for_H_ang": {"Ru": 0.01}, "shortest_distance_to_its_periodic_images_ang": 5.78}, "parts_of_the_energy_eV": {"straining_the_slab": 0.01, "straining_the_adsorbate": 0.01, "between_its_periodic_images_without_the_slab": -0.01, "joining_the_two_in_those_shapes": -0.91}, "rVV10's_term_within_the_whole_eV": -0.79, "bader_charges_e": {"net_on_the_adsorbate's_atoms": -0.06}, "dipole_of_the_free_adsorbate_debye": 2.81, "work_function_clean_and_covered_eV": [5.08, 5.2], "d_band_centre_of_the_clean_site_from_the_fermi_level_eV": {"Ru": -1.81}, "structure": {"about": "In Å, from the slab's nearest atom, with z along the outward normal.", "cell_ang": [[13.485, 0.0, 0.0], [-6.743, 11.678, 0.0], [0.0, 0.0, 31.0]], "adsorbate": ["C -1.76 -0.38 3.49", "C -0.55 0.35 4.08", "C -0.48 1.77 3.49", "C -0.68 0.44 5.60", "C 0.69 -0.39 3.67", "C 1.33 -0.77 2.56", "Co 1.37 -2.23 3.82", "C 1.27 -2.52 5.57", "O 1.19 -2.68 6.70", "C 2.66 -3.30 3.20", "O 3.48 -3.98 2.78", "C 0.01 -3.15 3.21", "O -0.86 -3.77 2.79", "Co 2.64 -0.12 3.82", "C 2.81 1.51 3.22", "O 2.95 2.57 2.80", "C 2.84 0.10 5.58", "O 2.96 0.25 6.70", "C 4.18 -0.76 3.20", "O 5.17 -1.17 2.78", "H -2.67 0.20 3.69", "H -1.88 -1.36 3.94", "H -1.66 -0.49 2.41", "H -0.32 1.73 2.40", "H -1.41 2.30 3.68", "H 0.34 2.34 3.93", "H -0.75 -0.56 6.05", "H 0.17 0.96 6.04", "H -1.59 0.98 5.87", "H 1.26 -0.73 1.48"], "nearest_atoms_of_the_slab": ["H 0.00 0.00 0.00", "H 2.73 0.00 0.01", "H 1.37 -2.36 0.01", "H -2.68 -0.01 0.03", "H -1.33 2.32 0.03", "Ru 1.37 0.77 -1.02", "Ru 0.01 -1.57 -1.01", "H 2.71 -4.68 0.02", "H 1.36 2.32 0.03", "H 5.41 0.00 0.02", "H 4.07 2.32 0.03", "Ru 2.72 -1.57 -1.01", "H -1.33 -2.34 0.03", "H 0.02 -4.68 0.03", "H 4.06 -2.34 0.03", "H 6.76 -2.35 0.03", "H -2.68 -4.68 0.03", "H 5.41 -4.68 0.03", "H 2.71 4.66 0.03", "Ru -1.33 0.77 -1.01", "Ru 0.02 3.10 -1.00", "Ru -2.68 -1.57 -1.00", "H 0.02 4.66 0.03", "Ru 5.41 -1.57 -1.01", "Ru -1.33 -3.90 -1.01", "Ru 4.06 -3.90 -1.00", "H -4.03 -2.35 0.03", "Ru 2.71 3.10 -1.01"]}}, "as_the_other_functionals_relaxed_it": {"rev-vdW-DF2": {"lattice_longer_by_percent": 0.5, "distance_from_its_H_to_Ru_ang": 2.98}, "vdW-DF2": {"lattice_longer_by_percent": 3.6, "distance_from_its_H_to_Ru_ang": 3.08}}, "orbital_levels_from_the_vacuum_eV": {"about": "An empty level within 1.2 eV of the vacuum is left out.", "r²SCAN+rVV10": {"free_adsorbate": {"highest_filled": -6.08, "lowest_empty": -3.33}}}, "runs_below": "They are those on the slab with its adsorbate, and any that ran out of memory. The references' had like inputs, and are left out with their warnings. The first steps were stopped after six on purpose, which the DFT code can call a failure.", "run_times": ["relaxations with a learned potential, and not DFT (155 atoms): 46 s on one shared H100.", "search for poses with the learned potential PET-MAD-S 1.6.0 and D3, 2 runs (155 atoms): 1,988 to 2,283 s each on 16 vCPUs (AMD EPYC).", "run in the DFT code that needed more memory, 12 runs: 149 to 623 s each on 8 vCPUs (AMD EPYC, Intel Xeon).", "r²SCAN+rVV10 first steps from several poses in the DFT code, 4 runs (155 atoms): 1,271 to 3,705 s each on 16 vCPUs (AMD EPYC, Intel Xeon).", "r²SCAN+rVV10 relaxation, 6 runs (155 atoms): 151 to 998 s each on 16 vCPUs (AMD EPYC, Intel Xeon).", "r²SCAN+rVV10 single point, 4 runs (155 atoms): 393 to 1,761 s each on 32 vCPUs (AMD EPYC, Intel Xeon).", "rev-vdW-DF2 relaxation (155 atoms): 724 s on 16 vCPUs (Intel Xeon).", "rev-vdW-DF2 single point (155 atoms): 85 s on 32 vCPUs (AMD EPYC).", "vdW-DF2 relaxation (155 atoms): 1,136 s on 16 vCPUs (Intel Xeon).", "vdW-DF2 single point (155 atoms): 117 s on 32 vCPUs (AMD EPYC)."]}